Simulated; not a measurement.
{"property": "binding energies and charge levels of a defect pair", "host": "monoclinic ZrO₂", "formula": "ZrO2", "space_group": "P2_1/c", "defect": "Sr on a site of Zr next to Y on a site of Zr", "symbol": "Sr_Zr–Y_Zr", "method": "The defects' values and the gaps are calculated by DFT, and not measured. The main ones are the hybrid HSE06's, with PBE0's and r²SCAN's beside them where those were obtained. The program is the DFT code, a plane-wave PAW code, at 420 eV, with one mean-value k-point in each supercell. In every functional the cell is held at r²SCAN's lattice, and the host's sites and the distances between them are r²SCAN's. At each charge r²SCAN relaxed many starts in the small cell (sites, bonds made or broken, spins and random moves), and the best of those in the main cell. HSE06 then relaxed the best few at the charges that might be stable, with further starts where a carrier might settle on one atom. PBE0, whose gap is wider, relaxed HSE06's lowest states again. Charged cells have Kumagai and Oba's correction (Phys. Rev. B 89, 195205), by our own code, with the static permittivity. Band edges are the perfect crystal's in the same functional, a hybrid's from a coarse mesh plus r²SCAN's change to a fine one, and they aren't shifted to the measured gap. As a check of the size, r²SCAN's lowest structures were relaxed again in the large cell. There is no spin–orbit coupling, dispersion term or vibrational energy. Each run's spin is collinear and fixed. Open shells with no net spin were tried only on dangling bonds in a covalent crystal, or where some moments had turned over by themselves. Holes on separate anions were mostly tried only with parallel spins, so their net spin is undecided.", "known_error": "Against 60 measured levels of pairs, most of them in Si and none a deep one in an oxide, this method's HSE06 missed by 0.09 eV on average and by at most 0.42, so close levels or spins may be in the wrong order, and 14 of the 60 came out metastable or at or beyond a band's edge. Against 18 measured binding energies HSE06 missed by 0.21 eV on average and by at most 0.74, nearly always binding too strongly. Other functionals' values weren't checked against measurements. Levels in wide-gap oxides and nitrides are probably less sure, since they move with the share of exact exchange. The large cell moved about 95% of r²SCAN's levels and bindings by 0.09 eV or less, though it tends to move a layered host's further. Searching 61 defects again, with three times the random moves, found a lower state in HSE06 for 5 of them, by 0.2 to 0.5 eV, and at 7 of 183 stable charges.", "definitions": "The two parts are nearest neighbours of their kinds of site, and an interstitial lies beside its partner or on an atom beside it. A binding energy is the separate parts' energy less the pair's, so it's positive where they attract. At a fixed charge the parts share it in the cheapest way that their counted states allow, which may leave a hole (h⁺) or an electron (e⁻) to the crystal. At a given Fermi level each has its own stable charge, and electrons come and go at that level. A neutral defect is the lowest of its neutral state and its charged ones with their carriers given to the crystal, at the band's edge or self-trapped. Each charge has the lowest sites, shape and spin that were found for it, so a level may join states on unlike sites. Levels are thermodynamic. Stable charges, structures and unlabelled values are HSE06's. A level at or just beyond an edge is of a localised state, and may lie inside the real gap, above all where HSE06's is too narrow. Another functional's values are for the same charges, from its own valence band, and may lie outside its own gap. They're left out where no such state was obtained in it, or its lowest isn't counted. A state isn't counted if a carrier has over 30% of its weight spread on the far half of the atoms, so shallow, hydrogen-like levels are missing, and such a donor or acceptor shows as charged across the gap. Nor is one in which the host breaks down at an extreme charge, by joining its anions with more holes than the parts bring or by further atoms leaving their sites, though most that have a milder charge's shape do count, as do most pairs with v_O at +2. Such states weren't searched in full. A state's energy is its cell's less the perfect cell's, with its electrons exchanged at the valence band's top and no reservoir for its atoms. Its nearest atoms are in Å from its middle. An atom's moment is the spin in its share of the cell, which can be a neighbour's dangling bond's. A small v is a vacancy.", "notes_with_values_in_HSE06_unless_they_name_another_method": ["Some of these results are doubtful; see the notes after them."], "band_gap_eV": {"HSE06": 5.21, "PBE0": 5.97, "r2SCAN": 4.16}, "binding_energies": {"at_fixed_charge": [{"reaction": "Sr_Zr(0) + Y_Zr(0) → Sr_Zr–Y_Zr(0)", "doubt": "Undecided, since in HSE06 it would move by -0.3 eV with the rearranged states that aren't counted.", "binding_eV": {"HSE06": 0.85, "PBE0": 0.84}}, {"reaction": "Sr_Zr(0) + Y_Zr(-1) → Sr_Zr–Y_Zr(-1)", "binding_eV": {"HSE06": 0.46, "PBE0": 0.46, "r2SCAN": 0.48, "r2SCAN_in_the_large_cell": 0.47}}, {"reaction": "Sr_Zr(-2) + Y_Zr(-1) → Sr_Zr–Y_Zr(-3)", "binding_eV": {"HSE06": -0.29, "PBE0": -0.29, "r2SCAN": -0.29, "r2SCAN_in_the_large_cell": -0.29}}], "by_fermi_level_in_HSE06": [{"fermi_level": "the host's own trapped hole's", "reaction": "Sr_Zr(+2) + Y_Zr(+1) + 3 e⁻ → Sr_Zr–Y_Zr(0)", "doubt": "Undecided, since in HSE06 it would move by -1.1 eV with the rearranged states that aren't counted.", "binding_eV": {"HSE06": 0.37}}, {"fermi_level": "mid-gap", "reaction": "Sr_Zr(-2) + Y_Zr(-1) → Sr_Zr–Y_Zr(-3)", "binding_eV": {"HSE06": -0.29}}, {"fermi_level": "the conduction band's bottom", "reaction": "Sr_Zr(-2) + Y_Zr(-1) → Sr_Zr–Y_Zr(-3)", "binding_eV": {"HSE06": -0.29}}], "between_neutral_defects_in_HSE06": {"binding_eV": {"HSE06": 0.85}, "with_their_carriers_in_the_crystal": []}, "further_apart_in_r2SCAN": {"charge": -3, "about": "Some pairings beyond nearest neighbours, on the nearest pair's kinds of site, each relaxed once at its spin, with no search. A negative energy means that it's bound more strongly.", "pairings": [{"sites_apart_Å": 4.56, "energy_above_the_nearest_pair_eV": {"r2SCAN": -0.08}}]}}, "stable_charges_in_HSE06": [0, -1, -3], "charge_transition_levels": [{"transition": "(0/-1)", "above_valence_band_eV": {"HSE06": 0.87, "PBE0": 1.25, "r2SCAN": 0.17, "r2SCAN_in_the_large_cell": 0.2}, "below_conduction_band_in_HSE06_eV": 4.34}, {"transition": "(-1/-3)", "above_valence_band_eV": {"HSE06": 1.65, "PBE0": 2.04, "r2SCAN": 0.9, "r2SCAN_in_the_large_cell": 0.91}, "below_conduction_band_in_HSE06_eV": 3.55}], "levels_of_metastable_charges_between": [{"transition": "(-1/-2)", "above_valence_band_eV": {"HSE06": 2.19, "r2SCAN": 1.25}, "below_conduction_band_in_HSE06_eV": 3.01}, {"transition": "(-2/-3)", "above_valence_band_eV": {"HSE06": 1.11, "r2SCAN": 0.56}, "below_conduction_band_in_HSE06_eV": 4.1}], "parts_alone": {"Sr_Zr": {"stable_charges_in_HSE06": [2, 0, -2], "charge_transition_levels": [{"transition": "(+2/0)", "above_valence_band_eV": {"HSE06": 0.35, "PBE0": 0.72}, "below_conduction_band_in_HSE06_eV": 4.86}, {"transition": "(0/-2)", "above_valence_band_eV": {"HSE06": 1.28, "PBE0": 1.67, "r2SCAN": 0.52, "r2SCAN_in_the_large_cell": 0.53}, "below_conduction_band_in_HSE06_eV": 3.93}], "levels_of_metastable_charges_between": [{"transition": "(+2/+1)", "above_valence_band_eV": {"HSE06": 0.53, "PBE0": 0.91}, "below_conduction_band_in_HSE06_eV": 4.68}, {"transition": "(+1/0)", "above_valence_band_eV": {"HSE06": 0.17, "PBE0": 0.54, "r2SCAN": -0.39, "r2SCAN_in_the_large_cell": -0.35}, "below_conduction_band_in_HSE06_eV": 5.03}, {"transition": "(0/-1)", "above_valence_band_eV": {"HSE06": 1.52, "PBE0": 1.9, "r2SCAN": 0.61, "r2SCAN_in_the_large_cell": 0.63}, "below_conduction_band_in_HSE06_eV": 3.69}, {"transition": "(-1/-2)", "above_valence_band_eV": {"HSE06": 1.05, "PBE0": 1.43, "r2SCAN": 0.42, "r2SCAN_in_the_large_cell": 0.43}, "below_conduction_band_in_HSE06_eV": 4.16}]}, "Y_Zr": {"stable_charges_in_HSE06": [1, 0, -1], "charge_transition_levels": [{"transition": "(+1/0)", "above_valence_band_eV": {"HSE06": 0.31, "PBE0": 0.68}, "below_conduction_band_in_HSE06_eV": 4.9}, {"transition": "(0/-1)", "above_valence_band_eV": {"HSE06": 0.48, "PBE0": 0.86}, "below_conduction_band_in_HSE06_eV": 4.73}]}}, "states": [{"method": "HSE06", "charge": 0, "stable_for_fermi_levels_eV": [0.0, 0.87], "net_spin_μB": 1, "structure": "One Sr lies on a 7-fold site of Zr, with 7 O at 2.26 to 2.55 Å. One O lies between the sites, with 1 O at 1.31 Å, 1 Zr at 2.38 Å, 1 Sr at 2.51 Å and 1 Y at 2.53 Å. One Y lies on a 7-fold site of Zr, with 7 O at 2.19 to 2.53 Å. A 3-fold site of O is empty, 2.16 Å from the Sr, 1.73 Å from the O and 2.17 Å from the Y. Its largest moments, in μB, are 0.50 on O and 0.42 on O.", "energy_eV": {"HSE06": 983.919}, "of_which_Kumagai_Oba_correction_eV": 0, "nearest_atoms": ["Sr 1.30 1.64 0.06", "O 0.27 -0.38 -1.04", "Y -1.71 -1.18 0.32", "O 0.26 0.52 -1.99", "O -0.37 -2.75 -0.40", "O -3.23 -2.34 1.41", "O -0.75 -1.79 2.25", "O -2.38 0.41 -1.12", "O -2.78 -2.26 -1.33", "O 2.15 3.11 1.54", "O -0.73 2.54 -0.43", "O -2.74 0.44 1.61", "O 2.54 3.11 -1.32", "Zr 1.87 -0.87 -2.73", "Zr 0.98 -0.83 2.76", "O 2.38 0.28 1.70", "O 2.93 0.22 -1.18", "O 0.10 -1.93 -3.07", "O -0.25 0.77 3.17", "O 2.46 -2.32 -1.28", "O 1.96 -2.29 1.36"], "next_state_found": {"method": "HSE06", "higher_by_eV": {"HSE06": 0.19}, "net_spin_μB": 1, "structure": "One Sr lies on a 7-fold site of Zr, with 7 O at 2.25 to 2.53 Å. One O lies between the sites, with 1 O at 1.31 Å, 1 Zr at 2.33 Å, 1 Sr at 2.45 Å and 1 Y at 2.72 Å. One Y lies on a 7-fold site of Zr, with 8 O at 2.21 to 2.72 Å. A 3-fold site of O is empty, 2.20 Å from the Sr, 1.36 Å from the O and 3.86 Å from the Y. Its largest moments, in μB, are 0.46 on O and 0.41 on O."}}, {"method": "HSE06", "charge": -1, "stable_for_fermi_levels_eV": [0.87, 1.65], "net_spin_μB": 0, "structure": "One Sr lies on a 7-fold site of Zr, with 7 O at 2.30 to 2.49 Å. One O lies between the sites, with 1 O at 1.45 Å, 1 Zr at 2.23 Å, 1 Y at 2.28 Å and 1 Sr at 2.49 Å. One Y lies on a 7-fold site of Zr, with 7 O at 2.18 to 2.32 Å. A 3-fold site of O is empty, 1.93 Å from the Sr, 1.69 Å from the O and 2.23 Å from the Y.", "energy_eV": {"HSE06": 984.79}, "of_which_Kumagai_Oba_correction_eV": 0.072, "nearest_atoms": ["Sr -1.63 -1.10 0.35", "O 0.32 -0.30 -0.98", "Y 1.28 1.54 -0.05", "O 0.39 0.71 -2.01", "O -0.71 2.40 -0.31", "O 1.97 2.96 1.46", "O 2.38 3.01 -1.28", "Zr 1.67 -0.89 -2.65", "O 2.17 0.27 1.62", "O -0.47 -2.95 -0.38", "O 2.89 0.23 -1.10", "O -2.55 0.42 -1.17", "O -0.83 -1.91 2.46", "Zr 0.86 -0.91 2.79", "O -2.95 0.46 1.67", "O -3.37 -2.42 1.49", "O -2.91 -2.35 -1.35", "O -0.05 -1.97 -3.03", "O -0.38 0.72 3.19", "O 2.35 -2.35 -1.24", "O 1.84 -2.36 1.40"], "next_state_found": {"method": "HSE06", "higher_by_eV": {"HSE06": 0.03}, "net_spin_μB": 0, "structure": "One Sr lies on a 7-fold site of Zr, with 7 O at 2.28 to 2.48 Å. One O lies between the sites, with 1 O at 1.44 Å, 1 Zr at 2.26 Å, 1 Sr at 2.41 Å and 1 Y at 2.41 Å. One Y lies on a 7-fold site of Zr, with 7 O at 2.18 to 2.41 Å. A 3-fold site of O is empty, 2.13 Å from the Sr, 1.66 Å from the O and 2.08 Å from the Y."}}, {"method": "HSE06", "charge": -2, "stable_for_fermi_levels_eV": null, "net_spin_μB": 1, "structure": "One Sr lies on a 7-fold site of Zr, with 7 O at 2.30 to 2.49 Å. One Y lies on a 7-fold site of Zr, with 7 O at 2.16 to 2.37 Å. Those two atoms are 3.47 Å apart. Its largest moments, in μB, are 0.57 on O and 0.40 on O.", "energy_eV": {"HSE06": 986.985}, "of_which_Kumagai_Oba_correction_eV": 0.376}, {"method": "HSE06", "charge": -3, "stable_for_fermi_levels_eV": [1.65, 5.21], "net_spin_μB": 0, "structure": "One Sr lies on a 7-fold site of Zr, with 7 O at 2.29 to 2.47 Å. One Y lies on a 7-fold site of Zr, with 7 O at 2.16 to 2.37 Å. Those two atoms are 3.44 Å apart.", "energy_eV": {"HSE06": 988.096}, "of_which_Kumagai_Oba_correction_eV": 0.75, "nearest_atoms": ["Sr -1.13 -1.29 -0.20", "Y 1.13 1.29 0.20", "O 2.95 2.38 0.54", "O 2.33 -0.38 -0.57", "O -0.40 0.23 1.44", "O 0.37 2.86 -1.27", "O -3.10 -0.21 -0.62", "O -2.37 -3.08 0.56", "O 2.01 0.48 2.18", "O 0.08 0.29 -1.61", "O -0.07 2.91 1.44", "O -1.98 -2.09 -2.33", "O 0.57 -2.62 -1.35", "O 0.10 -2.53 1.55"], "next_state_found": {"method": "HSE06", "higher_by_eV": {"HSE06": 0.05}, "net_spin_μB": 0, "structure": "One Sr lies on a 7-fold site of Zr, with 7 O at 2.28 to 2.48 Å. One Y lies on a 7-fold site of Zr, with 7 O at 2.18 to 2.33 Å. Those two atoms are 3.96 Å apart."}}], "search": {"charges_tried": [-5, -4, -3, -2, -1, 0, 1], "r2SCAN_relaxations_in_the_small_cell": 427, "r2SCAN_relaxations_in_the_main_cell": 41, "HSE06_relaxations": 35}, "host_crystal": {"lattice": "relaxed in r²SCAN", "primitive_cell_Å": ["5.1540 0.0000 -0.0098", "0.0000 5.2256 0.0000", "-0.8618 0.0000 5.2606"], "atoms_Å": ["Zr 0.9036 0.2201 1.5249", "Zr 3.3885 5.0055 3.7259", "Zr 3.8195 2.8328 1.0956", "Zr 0.4727 2.3927 4.1552", "O -0.1904 3.8812 2.7459", "O 4.4826 1.3444 2.5049", "O 4.0516 1.2684 5.1352", "O 0.2405 3.9572 0.1156", "O 1.6574 0.8734 3.4432", "O 2.6348 4.3522 1.8076", "O 2.2039 3.4861 4.4379", "O 2.0883 1.7394 0.8129"], "static_permittivity_in_r2SCAN_xx_yy_zz": [22.5, 21.0, 16.8], "supercells": {"small": {"atoms": 72, "nearest_image_Å": 9.6}, "main": {"atoms": 144, "nearest_image_Å": 12.5, "matrix": [[-1, -2, -1], [1, -2, 1], [-2, 1, 1]], "k_point": [0.23, -0.23, 0.208]}, "large": {"atoms": 288, "nearest_image_Å": 16}}}, "notes_on_the_results": {"notes_with_values_in_HSE06_unless_they_name_another_method": ["Sr_Zr–Y_Zr(0) has more of the host's atoms off their sites than at -3, so its further carriers may be held by the rearranged host as much as by the defect.", "Sr_Zr–Y_Zr(-1) has more of the host's atoms off their sites than at -3, so its further carriers may be held by the rearranged host as much as by the defect.", "Sr_Zr–Y_Zr(+1) has a state in which atoms of the host have joined or left their sites to take the further holes, which isn't counted. It would lie under the less positive charges for a Fermi level below 0.93 eV.", "Sr_Zr(+2) has more bonds between the host's anions than at -2, so its further holes may be held by the rearranged host as much as by the defect.", "Sr_Zr(0) has more of the host's atoms off their sites than at -2, so its further carriers may be held by the rearranged host as much as by the defect.", "Sr_Zr(+1) has a state in which atoms of the host have joined or left their sites to take the further holes, which isn't counted. It would lie under the less positive charges for a Fermi level below 0.81 eV.", "Sr_Zr(+2) has a state in which atoms of the host have joined or left their sites to take the further holes, which isn't counted. It would lie under the less positive charges for a Fermi level below 0.77 eV. The state that is given lies 0.84 eV above it.", "Y_Zr(+1) has a state in which atoms of the host have joined or left their sites to take the further holes, which isn't counted. It would lie under the less positive charges for a Fermi level below 0.91 eV. The state that is given lies 1.03 eV above it.", "Y_Zr(+2) has a state in which atoms of the host have joined or left their sites to take the further holes, which isn't counted. It would lie under the less positive charges for a Fermi level below 0.67 eV.", "In HSE06 the host traps a hole by itself, 0.17 eV from the band's edge, so a further one that a defect holds no more than 0.05 eV deeper isn't counted."]}, "run_times": ["search of many r²SCAN relaxations, four at a time, in the small cell, 10 runs (72 atoms): 344 to 2,719 s each on 16 vCPUs (AMD EPYC, Intel Xeon).", "r²SCAN relaxation, in the main cell, 43 runs: 39 to 529 s each on 8 vCPUs (AMD EPYC, Intel Xeon).", "HSE06 band edges, in the primitive cell (12 atoms): 15 s on 32 vCPUs (AMD EPYC).", "r²SCAN band edges, in the primitive cell, 2 runs (12 atoms): 4 to 33 s each on 32 vCPUs (AMD EPYC).", "HSE06 relaxation, in the main cell, 36 runs: 6 to 29 s each on one H100.", "r²SCAN relaxation, in the large cell, 4 runs: 4 to 12 s each on one H100.", "PBE0 relaxation, in the main cell, 4 runs: 6 to 9 s each on one H100.", "PBE0 band edges, in the primitive cell (12 atoms): 13 s on 32 vCPUs (AMD EPYC)."]}